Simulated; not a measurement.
{"reaction": "[Al(H₂O)₆]³⁺ + NH₂OH ⇌ [Al(NH₂OH)(H₂O)₅]³⁺ + H₂O", "what": "Binding of NH₂OH, to give Al(III) with 1 × hydroxylamine, at a net charge of +3", "ligand": {"name": "hydroxylamine", "as_a_neutral_molecule": "NH₂OH", "SMILES_without_its_movable_protons,_and_with_its_donors_numbered": "[NH2:1][O-:2]"}, "about": "An equilibrium in water at 25 °C and infinite dilution, of the sort that decides what wet etches, cleans and polishes dissolve and keep in solution. A complex here has one central atom, and is given in its lowest form found, with whatever number of bound waters that has. Ions and ligands are crossed to fill series, so many of these species would really precipitate, polymerise or react further, or form too slowly to be seen, and none of that is considered.", "series": ["Binding of NH₂OH, to give M(III) with 1 × hydroxylamine, at a net charge of +3", "Binding of L, with a charge of 0, to give Al(III) with 1 × L, at a net charge of +3", "Binding of NH₂OH, to give Al(III) with n × hydroxylamine, at a net charge of +3"], "method": {"solvent": "There are two models of the water, both inside a continuum. The fuller one gives each solute 12 explicit outer waters, beyond any that are bound to its centre. The other has no outer waters. The continuum has no hydrogen bonds, and hydrates small or highly charged ions too weakly, so without outer waters a reaction that neutralises charge is often too favourable by many powers of ten.", "structures": "The learned potential OrbMol-v2, with a cheap continuum and corrections from DFT, searched the number of bound waters, the donors, the protons' places, the shape and the conformation. The lowest forms were then relaxed in B3LYP-D4 by PySCF, in C-PCM water with SMD's radii, with def2-SVP on H to F, def2-TZVP on heavier atoms (less the main groups' f functions), and diffuse functions on N, chalcogens and halogens. They were ranked by their free energy in ωB97M-V, the main method, less 8 kJ/mol for each bound water, which is our estimate of its gain from outer waters. The lowest was given outer waters, as were any close second and any likely form with one or two more bound waters, which may last only among outer ones. The lowest of those was then taken, by that method and the potential's vibrations, or by DFT's own where those were in doubt. It's used in every method. The model with no outer waters uses the form from which that cluster was begun, which needn't be its own lowest. Except under its clusters, a species is described below as it is with no outer waters.", "outer_waters": "The learned potential searched about 250 arrangements of the outer waters on that form, and B3LYP-D4 relaxed the whole of the likeliest cluster in which the solute keeps its protons and ligands. Its vibrations are from one-sided differences of DFT's forces, less the potential's estimate of their anharmonic error. A solute X has the chemical potential of X(H₂O)₁₂, less that of (H₂O)₁₂ at a twelfth of the liquid's concentration. One minimum so stands for the liquid's many arrangements. Bound waters may come off as it relaxes, which leaves more than 12 outer ones, and those further ones are subtracted at water's own chemical potential. The solute's conformation isn't searched again among the waters, so it may keep an inner hydrogen bond that they would really open. A free ligand, or an ion with only water's ligands, usually has the mean of two or three independent searches. Any CCSD(T) value with outer waters is ωB97M-V's, plus what CCSD(T) changes in the reaction without them, in which each proton is for this counted as H₃O⁺ less H₂O. There is none if a species has another form among the waters.", "free_energies": "All methods share the terms for nuclear motion: a rigid rotor with B3LYP-D4's unscaled harmonic vibrations, from differences of its forces, with Grimme's free-rotor entropy for modes under about 100 cm⁻¹. Small imaginary wavenumbers, which waters' nearly free turns often give, count as real. The terms include the spin's multiplicity and the symmetry number, which for a complex and its clusters is that of its donors on the nearest ideal polyhedron, halved if it's chiral and its ligand isn't. A linear complex has the whole molecule's, if that is larger. Other forms, conformers and orbital degeneracy aren't counted. Solutes are at 1 mol/L, and water is the pure liquid.", "energies": "Final energies are single points by PySCF, in the def2-TZVPD basis with density fitting, in SMD's continuum of water at 25 °C, with SMD18's radii for Br and I and at least 2 Å for each metal. Elements past Kr have def2's scalar-relativistic core potentials, and there is no other relativity, no spin–orbit coupling and no counterpoise correction. The second continuum is C-PCM, with 1.2 times the van der Waals radii (1.32 Å for H, and at least 2.4 Å for metals) and no surface tensions. The values in a vacuum are on the same structures. There most ions with two or more negative charges don't bind their last electrons, which only the basis holds in. CCSD(T) is a composite estimate of its basis limit in a vacuum, with ωB97M-V's solvation energy added: Hartree–Fock in quadruple zeta, MP2's correlation extrapolated from triple and quadruple zeta (both by PySCF), and Psi4's DLPNO-CCSD(T) less its local MP2 in triple zeta, with its normal cut-offs, but for a tight one on pairs and looser ones on triples. The bases are jun-cc-pV(n+d)Z for H, B to F and Al to Cl, cc-pwCVnZ for the d block, and aug-cc-pwCVnZ less its highest diffuse shell for the heavier p block, with core potentials from Cu on. The d block's outer cores and the heavier p block's d shells are correlated, and other cores are frozen. On 14 small reactions of ours, the local approximation was 0.014 eV (0.6% of their mean size) from canonical CCSD(T) on average, and at most 0.04 eV (3%), and bound every complex a little too weakly.", "water": "With outer waters, a water molecule's chemical potential is the step from (H₂O)₁₂ to (H₂O)₁₃, by the means of about 16 searches of each. Without them, it's that of one molecule in the continuum, at 55.34 mol/L.", "properties": "Charges, spins and Wiberg's bond orders are of ωB97M-V's orbitals in SMD, in intrinsic atomic orbitals that are built on the free atoms' Hartree–Fock orbitals. The frontier levels are that calculation's too, where the lowest empty one is often a diffuse state, and the dipole is about the centre of mass.", "tests": "Of 464 species that were searched again with twice the starts, 13 came out over 14 kJ/mol lower with outer waters, which is 2.5 powers of ten in a constant, and 13 as much higher. The largest fall was 25 kJ/mol. Of 925 searches of outer waters on ions that had several, 1 ended over 25 kJ/mol above their middle one, or the lower of two. Such a stray is left out, but wouldn't be noticed in a complex with a ligand, which nearly always has only one. In 189 reactions with no outer waters, ωB97M-V/def2-QZVPPD was 2.9 kJ/mol from the main method on average (4.2% of their free energies' mean size). In 189 reactions with no outer waters, ωB97M-V by Psi4 was 0.9 kJ/mol from the main method on average (1.3% of their free energies' mean size).", "runs": "The runs below include those on rival forms, whose warnings needn't apply to the forms that are used."}, "results": [{"model": "with 12 outer waters", "equation": "[Al(H₂O)₆]³⁺ + NH₂OH ⇌ [Al(NH₂OH)(H₂O)₅]³⁺ + H₂O", "known_error": "Against 553 binding constants that were measured, or follow from measured constants, ωB97M-V's values with 12 outer waters were 2.5 powers of ten off on average (50% of their mean size), with a mean error of +1.8. The other methods' average misses were: PBE0-D3(BJ) 3.3, r²SCAN-D4 2.9, CCSD(T) 2.5 (on 131). Between like-charged cases that differ only in the ion or the ligand, the 2741 changes were off by 67% of their measured mean size, and 92% of the 1754 of a power of ten or more had the right sign. Within one oxidation state, the 2708 changes were off by 67% of their measured mean size, and 92% of the 1736 of a power of ten or more had the right sign. The check of ωB97M-V, whose marks were 2 powers of ten, 50% and 85%, was missed. For the 270 with a ligand that we class, like this one, as binding by one donor, the mean error was +0.3, with a standard deviation of 1.9. For the 10 with this ion, the mean error was +3.8, with a standard deviation of 4.7. Too few have this case's charges or this ligand to give an error for those.", "scatter": "Independent searches of one solute's outer waters scatter by about 6 kJ/mol, which here is a standard deviation of about 1.3 in the value.", "log₁₀ K of binding": {"ωB97M-V": 4.3, "PBE0-D3(BJ)": 4.9, "r²SCAN-D4": 4.7, "CCSD(T)": 4.2}, "agreement": "The 4 methods agree in sign, and span 0.7, or 16% of ωB97M-V's value. They share the structures and the model of the water, whose errors aren't in that spread."}, {"model": "with no outer waters", "equation": "[Al(H₂O)₆]³⁺ + NH₂OH ⇌ [Al(NH₂OH)(H₂O)₅]³⁺ + H₂O", "known_error": "Against 553 binding constants that were measured, or follow from measured constants, ωB97M-V's values with no outer waters were 9.3 powers of ten off on average (185% of their mean size), with a mean error of +9.3. The other methods' average misses were: PBE0-D3(BJ) 10.0, r²SCAN-D4 10.1, LC-ωPBE-D3(BJ) 10.4, CCSD(T) 9.1 (on 188). Between like-charged cases that differ only in the ion or the ligand, the 2741 changes were off by 121% of their measured mean size, and 93% of the 1754 of a power of ten or more had the right sign. Within one oxidation state, the 2708 changes were off by 120% of their measured mean size, and 93% of the 1736 of a power of ten or more had the right sign. The check of ωB97M-V, whose marks were 2 powers of ten, 50% and 85%, was missed. For the 270 with a ligand that we class, like this one, as binding by one donor, the mean error was +6.9, with a standard deviation of 5.1. For the 10 with this ion, the mean error was +20.4, with a standard deviation of 11.9. Too few have this case's charges or this ligand to give an error for those.", "log₁₀ K of binding": {"ωB97M-V": 4.9, "PBE0-D3(BJ)": 5.8, "r²SCAN-D4": 5.6, "LC-ωPBE-D3(BJ)": 5.8, "CCSD(T)": 4.8}, "agreement": "The 5 methods agree in sign, and span 1.0, or 20% of ωB97M-V's value. They share the structures and the model of the water, whose errors aren't in that spread.", "in_another_continuum": {"ωB97M-V in C-PCM": 6.8}}], "free_energy's_parts_kJ_per_mol": {"ωB97M-V energy in a vacuum": -119.1, "ωB97M-V SMD solvation": 73.3, "B3LYP-D4 nuclear motion, with spin and symmetry": 17.5, "total with no outer waters": -28.2, "ωB97M-V change to the model with outer waters": 3.5, "total with 12 outer waters": -24.7}, "species": [{"species": "[Al(H₂O)₆]³⁺", "spin": "singlet", "coordination_number": 6, "shape": "octahedral", "bonds_to_the_centre": [{"donor": "H₂O", "B3LYP-D4_lengths_Å": [1.901, 1.901, 1.902, 1.902, 1.902, 1.903], "ωB97M-V_bond_orders": [0.38, 0.38, 0.38, 0.38, 0.37, 0.38]}], "ωB97M-V_charges_e": {"Al": 1.6, "H₂O, on average": 0.23}, "most_positive_proton": {"on": "O", "ωB97M-V_charge_e": 0.462, "B3LYP-D4_bond_length_Å": 0.973}, "ωB97M-V_levels_eV": {"highest filled": -13.354, "lowest empty": 0.156}, "ωB97M-V_dipole_D": 2.11, "ωB97M-V_SMD_solvation_energy_kJ_per_mol": -1971.8, "CCSD_T1_diagnostic": 0.008, "B3LYP-D4_zero_point_energy_kJ_per_mol": 400.5, "B3LYP-D4_symmetric_stretch_of_the_bonds_to_the_centre_cm⁻¹": 475, "symmetry_number": 24, "searched": {"relaxations by the learned potential": 264, "constitutions ranked by DFT": 7, "forms that DFT began to relax": 2}, "its_clusters_with_outer_waters": [{"hydrogen_bonds_given_to_the_outer_waters": 12, "hydrogen_bonds_taken_from_them": 1, "ωB97M-V_charge_on_them_e": 1.05, "B3LYP-D4_bonds_to_the_centre_Å": {"H₂O": [1.897, 1.899, 1.904, 1.906, 1.91, 1.936]}, "ωB97M-V_chemical_potential_less_that_with_no_outer_waters_kJ_per_mol": -100.9}, {"hydrogen_bonds_given_to_the_outer_waters": 12, "hydrogen_bonds_taken_from_them": 1, "ωB97M-V_charge_on_them_e": 1.06, "B3LYP-D4_bonds_to_the_centre_Å": {"H₂O": [1.897, 1.903, 1.908, 1.912, 1.913, 1.917]}, "ωB97M-V_chemical_potential_less_that_with_no_outer_waters_kJ_per_mol": -102.1}, {"hydrogen_bonds_given_to_the_outer_waters": 12, "hydrogen_bonds_taken_from_them": 1, "ωB97M-V_charge_on_them_e": 1.04, "B3LYP-D4_bonds_to_the_centre_Å": {"H₂O": [1.903, 1.906, 1.907, 1.907, 1.916, 1.925]}, "ωB97M-V_chemical_potential_less_that_with_no_outer_waters_kJ_per_mol": -100.4}]}, {"species": "NH₂OH", "spin": "singlet", "the_ligands'_movable_protons_are_on": {"O on N": 1}, "most_positive_proton": {"on": "O", "ωB97M-V_charge_e": 0.421, "B3LYP-D4_bond_length_Å": 0.969}, "ωB97M-V_most_negative_donor's_charge_e": -0.55, "ωB97M-V_levels_eV": {"highest filled": -10.035, "lowest empty": 1.509}, "ωB97M-V_dipole_D": 0.78, "ωB97M-V_SMD_solvation_energy_kJ_per_mol": -21.9, "CCSD_T1_diagnostic": 0.0104, "B3LYP-D4_zero_point_energy_kJ_per_mol": 104.1, "symmetry_number": 1, "searched": {"relaxations by the learned potential": 132, "constitutions ranked by DFT": 2, "forms that DFT began to relax": 3}, "its_clusters_with_outer_waters": [{"hydrogen_bonds_given_to_the_outer_waters": 2, "hydrogen_bonds_taken_from_them": 2, "ωB97M-V_charge_on_them_e": -0.06, "ωB97M-V_chemical_potential_less_that_with_no_outer_waters_kJ_per_mol": 6.5}, {"hydrogen_bonds_given_to_the_outer_waters": 2, "hydrogen_bonds_taken_from_them": 2, "ωB97M-V_charge_on_them_e": -0.05, "ωB97M-V_chemical_potential_less_that_with_no_outer_waters_kJ_per_mol": 9.8}, {"hydrogen_bonds_given_to_the_outer_waters": 1, "hydrogen_bonds_taken_from_them": 2, "ωB97M-V_charge_on_them_e": -0.06, "ωB97M-V_chemical_potential_less_that_with_no_outer_waters_kJ_per_mol": 15.2}]}, {"species": "[Al(NH₂OH)(H₂O)₅]³⁺", "spin": "singlet", "coordination_number": 6, "shape": "octahedral", "opposite_each_other": ["H₂O and H₂O", "H₂O and H₂O", "H₂O and O on N of NH₂OH"], "bonds_to_the_centre": [{"donor": "O on N of NH₂OH", "B3LYP-D4_lengths_Å": [1.834], "ωB97M-V_bond_orders": [0.49]}, {"donor": "H₂O", "B3LYP-D4_lengths_Å": [1.915, 1.916, 1.917, 1.92, 1.93], "ωB97M-V_bond_orders": [0.36, 0.37, 0.37, 0.36, 0.35]}], "ωB97M-V_charges_e": {"Al": 1.55, "NH₂OH": 0.3, "H₂O, on average": 0.23}, "the_ligands'_movable_protons_are_on": {"amine N": 1}, "most_positive_proton": {"on": "O", "ωB97M-V_charge_e": 0.461, "B3LYP-D4_bond_length_Å": 0.973}, "ωB97M-V_levels_eV": {"highest filled": -11.54, "lowest empty": 0.208}, "ωB97M-V_dipole_D": 2.62, "ωB97M-V_SMD_solvation_energy_kJ_per_mol": -1889.5, "CCSD_T1_diagnostic": 0.0087, "B3LYP-D4_zero_point_energy_kJ_per_mol": 452.4, "symmetry_number": 4, "searched": {"relaxations by the learned potential": 528, "constitutions ranked by DFT": 31, "forms that DFT began to relax": 5}, "B3LYP-D4_harmonic_wavenumbers_cm⁻¹": "41i 87 128 141 162 167 192 204 218 227 234 242 250 265 270 299 306 325 332 352 359 370 385 420 467 521 532 562 694 704 725 728 737 1104 1205 1217 1537 1578 1580 1583 1586 1587 1592 1596 3336 3418 3448 3719 3723 3728 3729 3733 3789 3792 3800 3802 3802", "B3LYP-D4_atoms_Å": "Al 0.000 0.000 0.000; N 0.494 -0.288 -2.785; O 0.489 -0.877 -1.535; H 1.454 -0.252 -3.163; H -0.084 -0.839 -3.439; O -1.808 -0.612 -0.163; O -0.487 1.609 -0.950; O 0.469 -1.544 1.030; O 1.763 0.719 0.221; O -0.475 0.876 1.641; H 0.121 0.678 -2.760; H -2.022 -1.343 -0.767; H -2.420 -0.654 0.591; H 0.032 2.425 -0.842; H -1.421 1.862 -1.048; H -0.065 -2.355 0.967; H 1.401 -1.813 1.105; H 2.073 1.077 1.071; H 2.518 0.295 -0.220; H -0.606 0.360 2.455; H -1.103 1.619 1.656", "its_clusters_with_outer_waters": [{"hydrogen_bonds_given_to_the_outer_waters": 11, "hydrogen_bonds_taken_from_them": 1, "ωB97M-V_charge_on_them_e": 0.86, "B3LYP-D4_bonds_to_the_centre_Å": {"O on N of NH₂OH": [1.871], "H₂O": [1.905, 1.906, 1.908, 1.912, 1.924]}, "ωB97M-V_chemical_potential_less_that_with_no_outer_waters_kJ_per_mol": -96.2}], "the_first_cluster's_B3LYP-D4_atoms_Å": "Al 0.000 0.000 0.000; N 0.379 -0.234 -2.833; O 0.615 -0.784 -1.584; H 1.202 -0.439 -3.433; H -0.481 -0.665 -3.230; O -1.798 -0.526 -0.352; O -0.366 1.647 -0.899; O 0.409 -1.620 0.921; O 1.755 0.643 0.369; O -0.582 0.766 1.666; H 0.239 0.787 -2.757; H -1.966 -1.015 -1.204; H -2.351 -0.956 0.364; H 0.186 2.453 -0.676; H -1.305 1.943 -1.027; H -0.215 -2.398 0.888; H 1.335 -1.986 0.831; H 2.063 0.759 1.311; H 2.512 0.272 -0.159; H -0.594 0.170 2.431; H -1.440 1.304 1.686; O -2.921 2.460 -1.126; H -3.086 3.335 -1.512; H -3.524 1.855 -1.588; O -2.000 -1.792 -2.695; H -2.846 -1.851 -3.162; H -1.731 -2.722 -2.489; O -1.010 -4.196 -1.836; H -0.035 -4.027 -1.925; H -1.182 -5.053 -2.254; O 3.773 -0.484 -0.989; H 3.582 -0.726 -1.929; H 4.656 -0.086 -0.979; O 2.852 -2.607 0.513; H 3.405 -2.886 1.258; H 3.347 -1.889 0.054; O 1.060 3.771 -0.236; H 1.310 4.341 -0.980; H 1.904 3.460 0.132; O 2.618 0.985 2.860; H 1.938 1.392 3.420; H 2.823 0.143 3.298; O -3.102 -1.825 1.532; H -2.585 -2.648 1.362; H -4.023 -2.048 1.328; O 1.533 -3.276 -1.942; H 1.157 -2.374 -1.757; H 2.072 -3.448 -1.147; O 2.931 -1.348 -3.466; H 2.627 -2.227 -3.152; H 3.514 -1.516 -4.223; O -1.257 -3.711 0.824; H -1.235 -4.006 -0.123; H -0.988 -4.477 1.354; O -2.809 2.104 1.626; H -2.770 2.961 2.078; H -2.942 2.315 0.673"}], "run_times": ["a search by a learned potential (OrbMol-v2, with a cheap continuum), with single points by B3LYP-D4 in C-PCM water in PySCF, 4 runs (3 to 24 atoms): 18 to 343 s each on 8 vCPUs (AMD EPYC).", "relaxation of the likeliest forms by B3LYP-D4 in C-PCM water, in PySCF, 2 runs (19 to 21 atoms): 181 to 425 s each on 8 vCPUs (AMD EPYC, Intel Xeon).", "a search by a learned potential (OrbMol-v2, with a cheap continuum), with single points and forces by B3LYP-D4 in C-PCM water in PySCF, 3 runs (22 to 24 atoms): 209 to 370 s each on 8 vCPUs (AMD EPYC, Intel Xeon).", "relaxation of the likeliest forms by B3LYP-D4 in C-PCM water, in PySCF, 2 runs (3 to 5 atoms): 17 to 33 s each on 4 vCPUs (AMD EPYC).", "vibrations by B3LYP-D4 in C-PCM water, in PySCF, 2 runs (3 to 5 atoms): 5 to 11 s each on 4 vCPUs (AMD EPYC).", "def2-TZVPD single points in PySCF, in four functionals in SMD water, and in ωB97M-V also in C-PCM and a vacuum, 9 runs (3 to 21 atoms): 11 to 434 s each on 4 vCPUs (AMD EPYC).", "vibrations by B3LYP-D4 in C-PCM water, in PySCF, 2 runs (19 to 21 atoms): 289 to 304 s each on 16 vCPUs (AMD EPYC).", "a search of outer waters by a learned potential (OrbMol-v2, with a cheap continuum), 7 runs (41 to 57 atoms): 557 to 1,161 s each on 32 vCPUs (AMD EPYC).", "relaxation with outer waters by B3LYP-D4 in C-PCM water, in PySCF, 7 runs (41 to 57 atoms): 406 to 1,426 s each on 16 vCPUs (AMD EPYC).", "vibrations with outer waters by B3LYP-D4 in C-PCM water, in PySCF, 11 runs (41 to 57 atoms): 809 to 2,609 s each on 32 vCPUs (AMD EPYC, Intel Xeon).", "def2-TZVPD single points in PySCF, in three functionals in SMD water, 4 runs (55 to 57 atoms): 827 to 2,255 s each on 16 vCPUs (AMD EPYC, Intel Xeon).", "def2-TZVPD single points in PySCF, in three functionals in SMD water, 3 runs (41 atoms): 702 to 901 s each on 8 vCPUs (AMD EPYC, Intel Xeon)."]}